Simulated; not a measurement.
{"formula": "Ba3YGa2O8", "space_group": "C2/m", "property": "effective masses", "method": {"name": "r²SCAN without spin–orbit coupling or phonons, as the bare bands' conductivity masses, averaged over each edge's carriers at 300 K", "program": "The DFT code and BoltzTraP2 26.3.1"}, "notes": ["A carrier's mass is the harmonic mean over directions.", "The distance to the next band is the least at one k-point, among the states within 0.1 eV of the edge.", "A density-of-states mass is that of one band with both spins which would hold as many carriers.", "The moments are held in their order, which a real crystal may have lost at 300 K. Another order, even of nearly the same energy, can halve or double a heavy mass.", "Coordinates of k are in the reciprocal axes of the conventional cell.", "The remaining notes are on the crystal's structure and ground state.", "Where the moments lie on non-metals, the gap in r²SCAN can be far narrower than a hybrid functional's.", "r²SCAN can choose the wrong magnetic order, or give one to a crystal that really has none."], "caution": "Some of these results are doubtful; see the notes after them.", "structure": {"cell": {"a": 10.338, "b": 5.925, "c": 7.494, "beta": 93.89}, "sites": [["Ba", "2a", 0, 0, 0], ["Ba", "4i", 0.3319, 0, 0.3378], ["Y", "2c", 0, 0, 0.5], ["Ga", "4i", 0.3373, 0, 0.7759], ["O", "4i", 0.1605, 0, 0.7247], ["O", "4i", 0.3894, 0, 0.015], ["O", "8j", 0.0996, 0.2522, 0.3386]], "relaxed_in": "r²SCAN", "starting_structure": "a calculated one from the Alexandria database"}, "values": {"electron_mass_mₑ": 3.4, "electron_masses_by_direction_mₑ": {"at 13° from [101]": 1.6, "along b": 6.3, "at 21° from c": 9.8}, "electron_density_of_states_mass_mₑ": 3.3, "effective_density_of_conduction_states_at_300_K_per_cm3": 1.5e+20, "conduction_bottom_at": "near k = (0.84, 0, −0.31)", "distance_to_the_next_conduction_band_of_its_spin_eV": 3.6, "distance_to_the_conduction_bottom_of_the_other_spin_eV": 2.91, "hole_mass_mₑ": 3.3, "hole_masses_by_direction_mₑ": {"along b": 2.1, "at 6° from a": 2.8, "at 6° from the normal to the ab plane": 15}, "hole_density_of_states_mass_mₑ": 4.9, "effective_density_of_valence_states_at_300_K_per_cm3": 2.7e+20, "valence_top_at": "Γ", "distance_to_the_next_valence_band_of_its_spin_eV": 0.0, "distance_to_the_valence_top_of_the_other_spin_eV": 0.01}, "ground_state": {"method": "r²SCAN", "program": "dft", "energy_above_hull_meV_per_atom": 66, "magnetic_order": "ferromagnetic", "kind_of_order_is_decided_in_this_method": false}, "notes_on_the_results": {"notes": ["The gap of these bands, 1.38 eV, is well under HSE06's, 2.63, so their edges may be other states than the real ones, or have other shapes.", "The remaining notes are on the crystal's structure and ground state.", "The crystal's relaxation began in space group P-3m1 with 14 atoms in the primitive cell, and didn't keep that symmetry.", "The magnetic order is undecided, since the lowest states are too close to rank with confidence.", "The gap depends on the order: in r²SCAN and on the same k-points, another state, with opposed spins and no net moment, has a gap that is 0.12 eV wider."], "on_the_method": {"known_error": "We have no test on magnets or on bands as narrow as its electrons' and holes', whose masses depend strongly on the functional, and whose real carriers often hop as small polarons."}}, "run_times": {"this_property": ["r²SCAN single point with band energies, 6 runs (14 atoms, 180 k-points, spin-polarised): from 10 s (bands at 69 k-points) to 49 s (bands at 320 k-points) on 16 vCPUs (AMD EPYC), summing to 2.6 min.", "BoltzTraP2, band interpolation and Boltzmann transport (14 atoms, 15 bands, 572 irreducible k-points): 11 s on 4 vCPUs (AMD EPYC).", "Together these used 42 vCPU-minutes."]}}